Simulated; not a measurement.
{"formula": "Cu5Al", "space_group": "C2/m", "property": "electric field gradients and quadrupole couplings", "method": {"name": "r²SCAN", "program": "dft", "known_error": "In our tests on 74 crystals, 83 quadrupole couplings of various elements lay typically 10% from the measured ones, and within 25% four times in five, though small ones can be far off."}, "notes": ["The gradients are for atoms at rest. Vzz is the tensor's principal value of largest size. A coupling is the size of eQVzz/h, for the isotope's tabulated quadrupole moment Q (Stone, IAEA, INDC(NDS)-0833, 2021). A site's number counts its element's sites in the structure's order."], "caution": "Some of these results are doubtful; see the notes after them.", "values": {"sites": {"Cu1": {"Vzz_1e21_V_per_m2": 2.36, "asymmetry": 0.2, "Vzz_axis": "along c (towards a neighbouring Al)", "isotope": "63Cu", "quadrupole_coupling_size_MHz": 12.5, "highest_NQR_line_MHz": 6.31}, "Cu2": {"Vzz_1e21_V_per_m2": -1.26, "asymmetry": 0.91, "Vzz_axis": "at 26° to its shortest bond (to Cu)", "isotope": "63Cu", "quadrupole_coupling_size_MHz": 6.7, "highest_NQR_line_MHz": 3.78}, "Cu3": {"Vzz_1e21_V_per_m2": -1.55, "asymmetry": 0.13, "Vzz_axis": "at 49° to its shortest bond (to Cu)", "isotope": "63Cu", "quadrupole_coupling_size_MHz": 8.23, "highest_NQR_line_MHz": 4.13}, "Al": {"Vzz_1e21_V_per_m2": 0.26, "asymmetry": 0.84, "isotope": "27Al", "quadrupole_coupling_size_MHz": 0.911, "highest_NQR_line_MHz": 0.247}}}, "structure": {"cell": {"a": 8.13, "b": 3.603, "c": 5.133, "beta": 108.73}, "sites": [["Cu", "2a", 0, 0, 0], ["Cu", "4i", 0.3329, 0, 0.6694], ["Cu", "4i", 0.3338, 0, 0.1646], ["Al", "2c", 0, 0, 0.5]], "relaxed_in": "r²SCAN", "starting_structure": "a calculated one from the Alexandria database"}, "ground_state": {"method": "r²SCAN", "program": "dft", "energy_above_hull_meV_per_atom": 8, "magnetic_order": "none"}, "notes_on_the_results": {"notes": ["By Löwdin's projections, Cu1's d orbitals hold 9.77 electrons, and dxy + dx²−y² − (dxz + dyz)/2 − dz² is +0.04, with z along the axis of Vzz; Cu2's d orbitals hold 9.76 electrons, and dxy + dx²−y² − (dxz + dyz)/2 − dz² is −0.02, with z along the axis of Vzz; Cu3's d orbitals hold 9.77 electrons, and dxy + dx²−y² − (dxz + dyz)/2 − dz² is −0.02, with z along the axis of Vzz. These counts move charge from anions to cations, so they compare only between sites with like neighbours, and to about 0.03 electron. A positive imbalance makes Vzz more positive, but uneven p orbitals, which aren't counted, often outweigh it.", "At Al, a coarser mesh of k-points may change the gradient by up to a quarter, or by 0.04 × 10²¹ V/m² where it is small.", "Where the asymmetry is near 1, Vzz's sign and axis say little.", "The remaining notes are on the crystal's structure and ground state.", "The crystal lies 8 meV per atom above another structure of this formula, one from Alexandria in space group P-62m."]}, "run_times": {"this_property": ["r²SCAN single point with electric field gradients, 2 runs (6 atoms): 15 s (2,800 k-points) and 17 s (5,808 k-points) on 16 vCPUs (AMD EPYC).", "r²SCAN single point (6 atoms, 1,200 k-points): 36 s on 4 vCPUs (AMD EPYC).", "Together these used 11 vCPU-minutes."]}}